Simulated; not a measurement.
{"material": "A monolayer of PbGeSe₂ (Ge and Se above, Pb and Se below), of SnS's type", "series": ["Monolayers of SnS's type, with X and Se above, Pb and Se below: the element X changes", "Monolayers of SnS's type, with Ge and Se above, X and Se below: the element X changes", "Monolayers of SnS's type, with Ge and X above, Pb and X below: the element X changes", "Monolayers of SnS's type, with Ge and X above, Pb and Se below: the element X changes", "Monolayers of SnS's type, with Ge and Se above, Pb and X below: the element X changes"], "method": "Plane-wave PAW DFT in VASP, with static nuclei and a dipole correction, for a free-standing layer. It's relaxed in r²SCAN+rVV10 at 600 eV and 10×10 k-points, and everything is relaxed again in each of r²SCAN, PBEsol and LDA. The polar form's lattice is relaxed. HSE06 gives single points on the r²SCAN+rVV10 structures, at 350 eV and 8×8 k-points. Levels are generalised Kohn–Sham ones, on the mesh and the lines of symmetry, or for HSE06 on its mesh and at the main method's edges and valleys. Spin–orbit coupling is left out unless it's named, and starts with spin were tried in r²SCAN+rVV10. The layer's type of structure is assumed, and it may never have been made in that form. The polar form is tested by shaking it and relaxing it again without symmetry, in one cell. A reversal is the same in every cell, on the polar form's lattice. Its path is a climbing-image elastic band without symmetry, by way of the lowest of several forms that lie midway between the polarities. Any other of those that lies under that band's top gets a band too, and the lowest top, to within 1%, is the barrier. It's tested for a lower way beside it, by its curvatures or, if it's a midway form, by a shake. HSE06's barrier is only the highest of its energies at the summits and wells of r²SCAN+rVV10's path, and not its own saddle's. Real layers switch by nuclei and moving walls, so the barrier gives no coercive field or Curie temperature. The FFT grids are set by hand, so that compared runs share them, and VASP warns wherever one is under its accurate size.", "definitions": "The layer has two puckered planes, in a rectangular cell of 4 atoms. Its polar shift is the metals' along x (armchair), against the chalcogens that they face across the layer. The polarisation is the dipole per area, from Berry phases on the straight way from no shift, and the effective charge is a metal's share of that dipole over the shift. The potential's step is the electrostatic potential in the vacuum above less that below, and so is positive where the dipole points up. An electron's vacuum level is that much higher below than above. The barrier is the top of the path over the polar form, with that form's lattice held. A free lattice could instead turn its polar axis by way of the form with the shift along the diagonal, which lies far lower.", "known_errors": ["Against measurements, r²SCAN+rVV10's mean absolute error, as a share of their mean, is 0.4% for lattice constants (16 values; 8% in changes between like cases, with 15 of 16 the right way; mark met); 21% for polar displacements in the types of NbOI₂ and CuInP₂S₆ (8 values, mostly too low; 33% in changes between like cases, with 5 of 5 the right way; mark missed); 5% for the metals' pairing in NbOI₂'s type (3 values, mostly too high; 16% in changes between like cases, with 3 of 3 the right way; mark met); and it's right on whether one cell is polar, antipolar or centred for 17 of 17 compounds (mark met). The marks are our own, and were set beforehand. Nearly all those measurements are of bulk crystals, and some at room temperature. They don't include the lattices of SnS, SnSe, GeS or GeSe, on which the methods differ far more.", "Polarisations and barriers weren't checked against measurements. In an early sample of these monolayers, r²SCAN+rVV10's barriers differ from the RPA's by 4.6% (4 cases, mostly above, and 8% at worst). A barrier depends steeply on the lattice. Repeats with other shakes and four times the search found no lower form, and moved the relaxed barriers by up to 0.2 meV a cell in SnS, GeSe and In₂Se₃, and 2.5 meV (0.9%) in CuInP₂S₆.", "In an early sample, Quantum ESPRESSO differs from VASP by 0.1% (2 cases, mostly below, and 0.8% at worst) in the polarisation, and 3.0% (2 cases, and 47% at worst) in the barrier. Each such percentage is the sum of the differences' sizes over the sum of the values'. A later case can differ by more than the sample's worst.", "Band edges and gaps weren't checked against measurements. These methods' gaps, HSE06's included, are usually under a free layer's quasiparticle gap.", "That coupling would move an edge on those atoms by tenths of an eV, and usually narrow the gap."], "verdict": {"r²SCAN+rVV10": "The polar form is a local minimum.", "r²SCAN": "The polar form is a local minimum.", "PBEsol": "The polar form is a local minimum.", "LDA": "The polar form is a local minimum.", "methods_agree_on_whether_it_has_a_stable_polar_form": "yes", "lower_forms": "Another form, listed below or met on the path of reversal, lies under it by at least 12 meV a cell in r²SCAN+rVV10."}, "form_relaxed_from_a_polar_start": {"r²SCAN+rVV10": {"lattice_A": [4.494, 4.088], "thickness_A": 2.75, "polar_shift_A": 0.379}, "r²SCAN": {"lattice_A": [4.564, 4.09], "thickness_A": 2.74, "polar_shift_A": 0.422}, "PBEsol": {"lattice_A": [4.338, 4.116], "thickness_A": 2.76, "polar_shift_A": 0.278}, "LDA": {"lattice_A": [4.283, 4.082], "thickness_A": 2.74, "polar_shift_A": 0.263}, "r²SCAN+rVV10_bonds_A": ["Pb: 1 Se at 2.77, 2 Se at 2.90, 2 Se at 3.20", "Ge: 1 Se at 2.53, 2 Se at 2.65, 2 Se at 3.47"], "polarisation_pC_per_m": {"r²SCAN+rVV10": 304.0, "r²SCAN": 324.0, "PBEsol": 239.0, "LDA": 238.0, "HSE06": 300.0}, "effective_charge_e": {"r²SCAN+rVV10": 4.6, "r²SCAN": 4.5, "PBEsol": 4.8, "LDA": 4.9, "HSE06": 4.5}, "potential's_step_V": {"r²SCAN+rVV10": -1.106, "r²SCAN": -1.107, "PBEsol": -0.941, "LDA": -0.915, "HSE06": -1.112}, "gap_eV": {"r²SCAN+rVV10": 1.257, "r²SCAN": 1.31, "PBEsol": 0.991, "LDA": 0.948, "HSE06": 1.479}, "valence_and_conduction_edges_against_the_vacuum_above_eV": {"r²SCAN+rVV10": [-5.212, -3.955], "r²SCAN": [-5.272, -3.962], "PBEsol": [-4.945, -3.954], "LDA": [-5.053, -4.105], "HSE06": [-5.35, -3.871]}, "their_places": {"r²SCAN+rVV10": ["0.83 of the way from Γ to X", "Y"], "HSE06": ["0.83 of the way from Γ to X", "Y"]}}, "other_forms'_energies_on_that_lattice_meV_per_cell": {"with no polar shift": {"r²SCAN+rVV10": 220.46, "r²SCAN": 269.48, "PBEsol": 94.6, "LDA": 82.32, "HSE06": 211.54}, "with the shift turned along y": {"r²SCAN+rVV10": 152.73, "r²SCAN": 194.0, "PBEsol": 54.48, "LDA": 46.89}, "with the cell's two metals shifted opposite ways": {"r²SCAN+rVV10": "relaxes to the polar form", "r²SCAN": "relaxes to the polar form", "PBEsol": "relaxes to the polar form", "LDA": "relaxes to the polar form"}, "relaxed from a start with the two planes slid opposite ways, and the metals close together between the chalcogens": {"r²SCAN+rVV10": 242.65, "r²SCAN": 233.61, "PBEsol": 274.72, "LDA": 290.36}}, "other_forms'_energies_on_their_own_lattices_meV_per_cell": {"with no polar shift": {"r²SCAN+rVV10": 139.54, "r²SCAN": 159.5, "PBEsol": 67.18, "LDA": 59.49}, "with the shift along the diagonal": {"r²SCAN+rVV10": 33.77, "r²SCAN": 40.27, "PBEsol": 12.84, "LDA": 11.52}}, "reversal_with_the_lattice_held": {"barrier_meV_per_cell": {"r²SCAN+rVV10": 152.78, "r²SCAN": 194.05, "PBEsol": 54.48, "LDA": 46.91, "HSE06": 150.74}, "methods_agree_that_the_top_is_above_the_polar_form": "yes", "route": {"r²SCAN+rVV10": "Relaxed along its whole length. At its top the shift is turned along y.", "r²SCAN": "Relaxed along its whole length. At its top the shift is turned along y.", "PBEsol": "Relaxed along its whole length. At its top the shift is turned along y.", "LDA": "Relaxed along its whole length. At its top the shift is turned along y."}, "r²SCAN+rVV10_path": {"distance_over_all_atoms_A": [0.0, 0.11, 0.23, 0.34, 0.47, 0.57, 0.71, 0.85, 1.02, 1.14], "energy_meV_per_cell": [0.0, 15.6, 56.2, 99.5, 141.4, 152.8, 132.9, 81.1, 21.0, 0.1], "polar_shift_A": [0.38, 0.33, 0.25, 0.17, 0.08, 0.0, -0.11, -0.22, -0.31, -0.38], "bonds_at_the_top_A": ["Pb: 1 Se at 2.75, 1 Se at 2.99, 1 Se at 3.00, 2 Se at 3.09", "Ge: 1 Se at 2.50, 2 Se at 2.75, 2 Se at 3.36"], "largest_force_left_at_the_top_eV_per_A": 0.012}}, "other_forms_in_larger_cells": {"search": "The learned potential PET-MAD relaxed 96 shaken starts in cells of 1×1, 2×1, 1×2, 3×1 and 2×2, on the polar form's lattice. r²SCAN+rVV10 then roughly relaxed its lowest other forms, which can lead back to one that is listed above.", "r²SCAN+rVV10": [{"cell": "2×2", "energy_over_the_polar_form_meV_per_cell": 2.0, "space_group_within_0.1_A": "Cmm2", "size_of_its_step_V": 1.12, "thickness_A": 2.75}, {"cell": "2×2", "energy_over_the_polar_form_meV_per_cell": -12.0, "space_group_within_0.1_A": "P1", "size_of_its_step_V": 1.12, "thickness_A": 2.8}]}, "r²SCAN+rVV10_structure_relaxed_from_a_polar_start": {"cell_A": [[4.4945, 0.0, 0.0], [0.0, 4.0877, 0.0], [0.0, 0.0, 17.0]], "fractional_positions": {"Ge": "0.1064 0.0000 0.5800", "Pb": "0.5688 0.5000 0.4196", "Se": "0.4819 0.5000 0.5811; 0.0247 0.0000 0.4328"}}, "run_times": ["r²SCAN+rVV10 relaxation in VASP, 11 runs (4 atoms): 155 to 1,195 s each on 16 vCPUs (AMD EPYC, Intel Xeon).", "r²SCAN+rVV10 single point and bands in VASP (4 atoms): 172 s on 32 vCPUs (AMD EPYC).", "r²SCAN+rVV10 relaxation in VASP (4 atoms): 318 s on 8 vCPUs (AMD EPYC).", "r²SCAN+rVV10 elastic band in VASP (4 atoms): 1,728 s on 32 vCPUs (AMD EPYC).", "r²SCAN+rVV10 Berry phases in VASP (4 atoms): 477 s on 32 vCPUs (AMD EPYC).", "r²SCAN relaxation in VASP, 10 runs (4 atoms): 193 to 1,533 s each on 16 vCPUs (AMD EPYC, Intel Xeon).", "r²SCAN single point and bands in VASP (4 atoms): 137 s on 32 vCPUs (AMD EPYC).", "r²SCAN relaxation in VASP (4 atoms): 433 s on 8 vCPUs (AMD EPYC).", "r²SCAN elastic band in VASP (4 atoms): 1,453 s on 32 vCPUs (AMD EPYC).", "r²SCAN Berry phases in VASP (4 atoms): 407 s on 32 vCPUs (AMD EPYC).", "PBEsol relaxation in VASP, 9 runs (4 atoms): 73 to 751 s each on 8 vCPUs (AMD EPYC).", "PBEsol single point and bands in VASP (4 atoms): 125 s on 16 vCPUs (AMD EPYC).", "PBEsol single point and bands with spin–orbit coupling in VASP (4 atoms): 307 s on 32 vCPUs (AMD EPYC).", "PBEsol relaxation in VASP, 2 runs (4 atoms): 309 to 522 s each on 16 vCPUs (AMD EPYC, Intel Xeon).", "PBEsol elastic band in VASP (4 atoms): 1,096 s on 32 vCPUs (AMD EPYC).", "PBEsol Berry phases in VASP (4 atoms): 301 s on 16 vCPUs (AMD EPYC).", "LDA relaxation in VASP, 9 runs (4 atoms): 88 to 874 s each on 8 vCPUs (AMD EPYC, Intel Xeon).", "LDA single point and bands in VASP (4 atoms): 90 s on 16 vCPUs (Intel Xeon).", "LDA relaxation in VASP, 2 runs (4 atoms): 323 to 664 s each on 16 vCPUs (AMD EPYC).", "LDA elastic band in VASP, 2 runs (4 atoms): 711 to 1,863 s each on 32 vCPUs (AMD EPYC).", "LDA Berry phases in VASP (4 atoms): 263 s on 16 vCPUs (AMD EPYC).", "HSE06 single point in VASP, 3 runs (4 atoms): 862 to 2,112 s each on 32 vCPUs (AMD EPYC).", "r²SCAN+rVV10 single points with spin in VASP, 2 runs (4 atoms): 632 to 707 s each on 16 vCPUs (AMD EPYC, Intel Xeon).", "HSE06 Berry phases in VASP (4 atoms): 1,603 s on 16 vCPUs (AMD EPYC).", "a search for other forms with the learned potential PET-MAD (16 atoms): 63 s on 16 vCPUs (Intel Xeon).", "r²SCAN+rVV10 relaxation in VASP, 2 runs (16 atoms): 787 to 978 s each on 32 vCPUs (AMD EPYC).", "r²SCAN+rVV10 single points in VASP (16 atoms): 408 s on 32 vCPUs (AMD EPYC)."]}